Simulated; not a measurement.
{"formula": "Y2AuTe", "space_group": "Cmcm", "property": "relaxed structure and formation energy", "method": {"name": "r²SCAN+rVV10", "program": "our DFT code", "known_error": "On compounds with a large volume per atom in our tests, it missed measured formation enthalpies by 0.06 eV per atom and volumes by 1.7% on average. Its competing phases and elements may have used any of our builds. Put on one zero, their energies agreed within 0.13 meV per atom in nine of ten, but about one magnetic run in fifty ended in another state."}, "notes": ["A learned potential took the relaxation's first steps, and DFT finished it. No distortion of lower symmetry was looked for, except any that an order of spins or orbitals brings, so the crystal may be unstable against one.", "The values with spin–orbit coupling rest on a further run, with no atom moved. All the others leave it out. In our tests on six compounds, our DFT code and VASP differed by 0.01 eV per atom on average in the coupling's effect on the formation energy.", "The hull is built from a list of measured and predicted phases of these elements, in the same method. Most of those were relaxed by a learned potential and then loosely by DFT, which in a few left the potential's cell as it was.", "In our tests the cohesive energies of 22 transition metals missed by 0.4 eV per atom on average, and a compound carries its elements' errors in proportion.", "The states at the Fermi level are averaged over about 0.1 eV.", "A label such as Y1 counts that element's sites, in the structure's order.", "The formation energy is relative to hcp Y (ferromagnetic in r²SCAN+rVV10, unlike the real metal; the moments lower that metal by about 40 meV per Y atom), fcc Au and trigonal Te.", "Our list of phases has no other structure of this formula, so none was compared."], "structure": {"cell": {"a": 4.046, "b": 23.439, "c": 4.452}, "sites": [["Y", "4c", 0, 0.0598, 0.25], ["Y", "4c", 0, 0.3324, 0.25], ["Au", "4c", 0, 0.457, 0.25], ["Te", "4c", 0, 0.1944, 0.25]], "relaxed_in": "r²SCAN+rVV10", "before_relaxation": {"source": "a calculated one from the Alexandria database", "space_group": "Cmcm", "cell": {"a": 4.074, "b": 23.657, "c": 4.478}, "sites": [["Y", "4c", 0, 0.0612, 0.25], ["Y", "4c", 0, 0.3313, 0.25], ["Au", "4c", 0, 0.4568, 0.25], ["Te", "4c", 0, 0.1949, 0.25]]}}, "values": {"formation_energy_eV_per_atom": -1.251, "energy_above_hull_meV_per_atom": 25, "cohesive_energy_eV_per_atom": 5.0, "band_gap_eV": 0.0, "states_at_fermi_level_per_eV_per_atom": 0.48, "unenhanced_sommerfeld_coefficient_mJ_per_K2_per_mol_of_atoms": 1.12, "density_g_per_cm3": 7.9, "volume_Å3_per_atom": 26.39, "magnetic_order": "none", "formation_energy_with_spin_orbit_eV_per_atom": -1.267, "band_gap_with_spin_orbit_eV": 0.0, "states_at_fermi_level_with_spin_orbit_per_eV_per_atom": 0.47, "dimensions_of_bonding": 3, "is_polar": false, "nearest_neighbours_Å": {"Y–Au": 2.92, "Y–Te": 3.07}, "neighbours": {"Y1": "6 Au (4 at 3.03 and 2 at 3.15 Å), 1 Te at 3.16 Å and 2 Y at 3.58 Å", "Y2": "1 Au at 2.92 Å and 5 Te (4 at 3.07 and 1 at 3.23 Å)", "Au": "7 Y (1 at 2.92, 4 at 3.03 and 2 at 3.15 Å) and 2 Au at 3.00 Å", "Te": "6 Y (4 at 3.07, 1 at 3.16 and 1 at 3.23 Å) [TeY₆ octahedron, angles 78 to 102°]"}, "lowest_mixture_of_other_formulas": [{"formula": "Y6AuTe5", "space_group": "C2/m", "share_of_atoms": 0.6, "formation_energy_eV_per_atom": -1.502, "structure_is_from": "Alexandria"}, {"formula": "YAu", "space_group": "Cmcm", "share_of_atoms": 0.4, "formation_energy_eV_per_atom": -0.939, "structure_is_from": "the Materials Project"}], "energy_above_that_mixture_meV_per_atom": 25}, "notes_on_the_results": {"notes": ["Through its 1 Te, Y1 shares corners with 5 Y (Y–Te–Y 78 to 180°). Through its 5 Te, Y2 shares edges with 8 Y, and corners with 9 Y (Y–Te–Y 78 to 180°). That count leaves out Au.", "The relaxed crystal is itself among the listed phases, one from Alexandria.", "No lower state came from starting with parallel or opposed spins."]}, "run_times": {"relaxation_and_ground_state": ["The learned potential PET-MAD, first guess at the structure, which DFT may not use (8 atoms): 11 s on 4 vCPUs (Intel Xeon).", "Our DFT code, r²SCAN+rVV10 single point, 11 runs: from 9 s (8 atoms, 160 k-points, light settings) to 84 s (16 atoms, 80 k-points, spin-polarised, light settings) on 4 vCPUs, summing to 6.7 min.", "Our DFT code, r²SCAN+rVV10 relaxation (8 atoms, 243 k-points, 5 steps): 31 s on 4 vCPUs (Intel Xeon 6975P-C).", "Our DFT code, r²SCAN+rVV10 relaxation (8 atoms, 480 k-points, 4 steps): 4 s on one H100 GPU.", "Our DFT code, r²SCAN+rVV10 single point with band energies (8 atoms, 200 k-points, bands at 236 k-points): 16 s on 16 vCPUs (AMD EPYC).", "Our DFT code, r²SCAN+rVV10 single point with density of states (8 atoms, 100 k-points, 800-point k-mesh for the density of states): 15 s on 4 vCPUs (AMD EPYC 9R45).", "Our DFT code, r²SCAN+rVV10+SOC single point with density of states (8 atoms, 100 k-points, 800-point k-mesh for the density of states): 63 s on 4 vCPUs (AMD EPYC).", "Together these used 39 vCPU-minutes and 4 s of an H100."]}}